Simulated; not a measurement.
{"formula": "Ag5Au5In", "space_group": "P-1", "property": "orbital make-up of the electronic states", "method": {"name": "r²SCAN, with Löwdin's projections of the states", "program": "our DFT code", "known_error": "In our tests on 61 crystals, our DFT code and VASP agreed within 0.05 eV on a centre and 1 point on a share nine times in ten, but another choice of orbitals often changes a share by 10 to 60% of itself, and typically moves a centre by 0.1 eV, or by 0.3 for an early metal's d and 0.7 for a metal's p."}, "notes": ["Our DFT code projects the states on free atoms' orbitals, made orthogonal by Löwdin's method, and our own script averages over energy, so counts and shares are approximate.", "A shell's centre is the mean energy of the middle 80% of its filled states, over all its element's atoms, and its marks are the means around their 10% and 90% points. Its count includes its share of the bonds, so a formally empty shell has one too.", "Energies are from the Fermi level, and states are counted down to −12 eV, or −17 for In 5s and In 5p. A shell may have gaps between its marks, so its centre is a mean and needn't be a level. Weight in a distant band can pull a mark far out, and the centre too.", "Densities of states are of both spins, and are converged to about 5%, except beside narrow peaks and in dips. Those at the Fermi level are averaged over about 0.1 eV, so beside a steep edge they take in its tail.", "These states are calculated without spin–orbit coupling, which would split Au 5d and In 5p."], "caution": "Some of these results are doubtful; see the notes after them.", "values": {"filled_shells": {"Ag 4d": {"electrons_per_atom": 9.9, "centre_eV": -4.7, "lower_mark_eV": -6.1, "upper_mark_eV": -3.2}, "Au 5d": {"electrons_per_atom": 9.8, "centre_eV": -4.27, "lower_mark_eV": -6.1, "upper_mark_eV": -2.6}, "In 5s": {"electrons_per_atom": 1.4, "centre_eV": -5.83, "lower_mark_eV": -8.4, "upper_mark_eV": -1.0}, "In 5p": {"electrons_per_atom": 2.5, "centre_eV": -3.55, "lower_mark_eV": -6.7, "upper_mark_eV": -0.4}}, "states_at_the_fermi_level_per_eV_per_atom": 0.27, "mean_states_per_eV_per_atom_in_ranges_from_the_fermi_level": {"−1.5 to 0 eV": 0.28, "−0.3 to 0 eV": 0.28, "0 to 0.3 eV": 0.26, "0 to 1.5 eV": 0.27}, "shares_at_the_fermi_level_percent": {"In 5p": 19, "Au 5d": 13, "Ag 4d": 7, "In 5s": 4, "the rest": 58}, "states_at_the_fermi_level_per_eV_per_atom_of_its_element": {"Ag 4d": 0.039, "Au 5d": 0.074, "In 5s": 0.11, "In 5p": 0.56}}, "structure": {"cell": {"a": 5.356, "b": 5.502, "c": 7.103, "alpha": 99.77, "beta": 97.85, "gamma": 95.8}, "sites": [["Ag", "1a", 0, 0, 0], ["Ag", "2i", 0.0363, 0.7165, 0.6361], ["Ag", "2i", 0.4892, 0.7474, 0.8937], ["Au", "1h", 0.5, 0.5, 0.5], ["Au", "2i", 0.2409, 0.2388, 0.7287], ["Au", "2i", 0.299, 0.9093, 0.3424], ["In", "1c", 0, 0.5, 0]], "relaxed_in": "r²SCAN", "starting_structure": "a calculated one from the Alexandria database"}, "ground_state": {"method": "r²SCAN", "program": "our DFT code", "energy_above_hull_meV_per_atom": 82, "magnetic_order": "none"}, "notes_on_the_results": {"notes": ["Within 1.5 eV of the Fermi level the density of states, per eV and atom and averaged over about 0.1 eV, is highest (0.30) at −1.40 eV. Within 1.5 eV of the Fermi level it is lowest (0.24) at +1.20 eV.", "The rest of the states lies in shells that aren't named, such as most elements' outer s, or in no orbital, as between the atoms. At the Fermi level it is so large that the named shells are a poor description. Most metals' empty p shells aren't projected on, so their neighbours' counts and shares take in part of that weight."]}, "run_times": {"this_property": ["Our DFT code, r²SCAN single point with density of states (11 atoms, 245 k-points, 1,560-point k-mesh for the density of states): 2.0 min on 16 vCPUs (Intel Xeon)."]}}